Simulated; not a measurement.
{"formula": "Ba4SeS3", "space_group": "Cmmm", "property": "relaxed structure and formation energy", "method": {"name": "r²SCAN+rVV10", "program": "dft", "known_error": "On compounds with a large volume per atom in our tests, it missed measured formation enthalpies by 0.06 eV per atom and volumes by 1.7% on average. Its competing phases and elements may have used any of our builds. Put on one zero, their energies agreed within 0.13 meV per atom in nine of ten, but about one magnetic run in fifty ended in another state."}, "notes": ["A learned potential took the relaxation's first steps, and DFT finished it. No distortion of lower symmetry was looked for, except any that an order of spins or orbitals brings, so the crystal may be unstable against one.", "The hull is built from a list of measured and predicted phases of these elements, in the same method. Most of those were relaxed by a learned potential and then loosely by DFT, which in a few left the potential's cell as it was.", "A label such as Ba1 counts that element's sites, in the structure's order.", "The formation energy is relative to bcc Ba, trigonal Se and orthorhombic S₈.", "Our list of phases has no other structure of this formula, so none was compared.", "The gap in r²SCAN+rVV10 is typically 20 to 30% too narrow, by our tests."], "structure": {"cell": {"a": 9.118, "b": 12.894, "c": 4.558}, "sites": [["Ba", "4g", 0.2446, 0, 0], ["Ba", "4j", 0, 0.2473, 0.5], ["Se", "2c", 0.5, 0, 0.5], ["S", "2d", 0, 0, 0.5], ["S", "4e", 0.25, 0.25, 0]], "relaxed_in": "r²SCAN+rVV10", "before_relaxation": {"source": "a calculated one from the Alexandria database", "space_group": "Cmmm", "cell": {"a": 9.217, "b": 13.034, "c": 4.606}, "sites": [["Ba", "4g", 0.2445, 0, 0], ["Ba", "4j", 0, 0.2473, 0.5], ["Se", "2c", 0.5, 0, 0.5], ["S", "2d", 0, 0, 0.5], ["S", "4e", 0.25, 0.25, 0]]}}, "values": {"formation_energy_eV_per_atom": -2.43, "energy_above_hull_meV_per_atom": 5, "cohesive_energy_eV_per_atom": 5.03, "band_gap_eV": 2.42, "gap_is_direct": true, "least_direct_gap_eV": 2.42, "density_g_per_cm3": 4.49, "volume_Å3_per_atom": 33.49, "magnetic_order": "none", "dimensions_of_bonding": 3, "is_polar": false, "nearest_neighbours_Å": {"Ba–S": 3.19, "Ba–Se": 3.26}, "neighbours": {"Ba1": "4 S (2 at 3.19 and 2 at 3.22 Å) and 2 Se at 3.26 Å [BaS₄Se₂ octahedron]", "Ba2": "5 S (1 at 3.19 and 4 at 3.22 Å) and 1 Se at 3.26 Å [BaS₅Se octahedron]", "Se": "6 Ba at 3.26 Å", "S1": "6 Ba at 3.19 Å", "S2": "6 Ba at 3.22 Å"}, "lowest_mixture_of_other_formulas": [{"formula": "BaS", "space_group": "Fm-3m", "share_of_atoms": 0.75, "formation_energy_eV_per_atom": -2.448, "structure_is_from": "the Materials Project"}, {"formula": "BaSe", "space_group": "Fm-3m", "share_of_atoms": 0.25, "formation_energy_eV_per_atom": -2.395, "structure_is_from": "the Materials Project"}], "energy_above_that_mixture_meV_per_atom": 5}, "notes_on_the_results": {"notes": ["Through its 2 Se and 4 S, Ba1 shares edges with 12 Ba, and corners with 6 Ba (Ba–S/Se–Ba 180°). Through its 1 Se and 5 S, Ba2 shares edges with 12 Ba, and corners with 6 Ba (Ba–S/Se–Ba 180°).", "The relaxed crystal is itself among the listed phases, one from Alexandria.", "No moments survive from a start with parallel spins.", "The band gap is direct, at Γ."]}, "run_times": {"relaxation_and_ground_state": ["The learned potential PET-MAD, first guess at the structure, which DFT may not use (8 atoms): 15 s on 4 vCPUs (Intel Xeon).", "r²SCAN+rVV10 single point, 2 runs (8 atoms): 14 s (32 k-points, spin-polarised) and 14 s (128 k-points) on 4 vCPUs (AMD EPYC).", "r²SCAN+rVV10 relaxation (8 atoms, 32 k-points, 5 steps): 15 s on 4 vCPUs (AMD EPYC).", "r²SCAN+rVV10 single point with band energies, 2 runs (8 atoms, 32 k-points): 9 s (bands at 15 k-points) and 19 s (bands at 63 k-points) on 4 vCPUs (AMD EPYC).", "Together these used 5.7 vCPU-minutes."]}}